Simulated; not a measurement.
{"material": "amorphous Ti₁O₁.₇₁N₀.₁₉ on InGaP₂", "family": "amorphous insulators on silicon, germanium and other cubic channels", "design": {"channel": "InGaP2", "host": "Ti", "guest": "Ti", "share": 0.5, "nitrogen": 0.1}, "what": "one periodic stack of amorphous Ti₁O₁.₇₁N₀.₁₉ and InGaP₂(001), with two interfaces", "formula": "Ga24In24Ti46N10O89P40", "method": "A stack is periodic, with two abrupt interfaces on InGaP₂(001), and has no native oxide, interlayer, hydrogen or fixed charge. Both of the channel's faces end in Ga and In. The insulator has just enough extra anions to take the electrons of the faces' cut bonds. The channel is an unstrained, ordered cell of eight atoms, and not a random alloy. The insulator was melted and quenched between the faces by the learned potential PET-MAD, with every mass set to 25 u, under restraints that keep the channel whole, its back bonds free of anions, the anions apart and the film unpolarised. Then r²SCAN relaxed it for up to about eight steps at one k-point, with the channel's inner planes held, and lined up the two sides by the potentials at their atoms. The insulator's edges are medians over 6 cells of the glass alone, which PET-MAD quenched and r²SCAN relaxed. They are from PBE0 with 1/ε∞ of exact exchange, in one snapshot of PET-MAD's zero-point and 300 K vibrations. The channel's edges are HSE06's at r²SCAN's lattice, with the valence edge raised as spin–orbit coupling raises r²SCAN's. The code is our DFT code, but for the channel's lattice and spin–orbit shift and the glass's ε∞, which are VASP's.", "check_against_measurements": {"summary": "This method failed its check, against internal photoemission from one group on 12 channels and photoemission from seven groups on silicon. Between channels, a change in the insulator's conduction edge over the channel's valence edge was 0.68 eV off (root mean square), where 0.5 was allowed and predicting no change gives 0.70. A change of insulator was 0.69 eV off for electrons, against 0.64, and 0.87 for holes, against 0.92. Without silica, both were about twice as far off as predicting no change. Against internal photoemission, the conduction edges of insulators other than silica lay 0.5 eV too low on silicon, on average, and 0.5 eV too high on germanium. Barriers for holes were 0.7 eV too high on average, and Al₂O₃'s and HfO₂'s on silicon 0.9 to 2.3 eV too high. Nine of the alloy channels weren't compared, SiGe among them. The channel's gap, which the barrier for electrons subtracts, is unchecked, as are the density, the permittivity and the bonds.", "properties": {}}, "caveats": ["The potential feels no long-range field, and it sets where the ions near the interface end up, and so the interface's dipole. Melting eight pairs again in r²SCAN moved their mean barriers by up to 0.7 eV, and the standard errors leave that out.", "A stack has a gap if r²SCAN gives it over 0.3 eV at its one k-point. The others are averaged in, and the mean is unsound if they are the majority.", "By our own rule, a cell is partly crystallised if its cations' strongest Bragg peak is over half a perfect crystal's. Glassy ones have 0.15 to 0.4 of it, and some lie between.", "The hybrid's gaps of these glasses can miss those of real films by about 2 eV either way. Silica's is 9.9 eV against a measured 8.9 (Afanas'ev and Stesmans, 2000)."], "this_stack": {"electron_barrier_ev": 0.261, "hole_barrier_ev": 1.909, "r2scan_gap_at_one_k_point_ev": 1.565}, "mean_of_all_stacks": {"electron_barrier_ev": 0.315, "hole_barrier_ev": 1.855, "percent_with_a_gap": 100.0}, "partly_crystallised": false, "strongest_bragg_peak_of_the_cations": 0.225, "mean_atom_of_the_channel_faces": {"bonds_to_insulator_anions": 2.312, "bonds_to_insulator_cations": 0.25, "bonds_along_the_face": 0.0, "share_with_under_four_bonds": 0.0}, "largest_force_left_ev_angstrom": 0.409, "quench_ps": 13.8, "structure_from_learned_potential": {"lattice_angstrom": [[11.355, 0.0, 0.0], [0.0, 11.355, 0.0], [0.0, 0.0, 31.751]], "sites_fractional": [["Ga", 0.9676, 0.9842, 0.4404], ["In", 0.2424, 0.2446, 0.4498], ["Ga", 0.9922, 0.4805, 0.4535], ["In", 0.2768, 0.7893, 0.4413], ["Ga", 0.4922, 0.9897, 0.4461], ["In", 0.7513, 0.2687, 0.4491], ["Ga", 0.482, 0.5458, 0.4456], ["In", 0.7444, 0.7328, 0.4404], ["P", 0.1094, 0.3671, 0.4045], ["P", 0.3863, 0.1318, 0.4032], ["P", 0.1065, 0.8751, 0.402], ["P", 0.3731, 0.6407, 0.3946], ["P", 0.5974, 0.3859, 0.4091], ["P", 0.8753, 0.1339, 0.4018], ["P", 0.6097, 0.8709, 0.4005], ["P", 0.8925, 0.6117, 0.4036], ["Ga", 0.9985, 0.2478, 0.3572], ["In", 0.2503, 0.0048, 0.3583], ["Ga", 0.9967, 0.7447, 0.3577], ["In", 0.2413, 0.4927, 0.3578], ["Ga", 0.4985, 0.2536, 0.3588], ["In", 0.7465, 0.9993, 0.3578], ["Ga", 0.502, 0.7543, 0.3541], ["In", 0.745, 0.4952, 0.3595], ["P", 0.1144, 0.125, 0.3129], ["P", 0.3856, 0.375, 0.3129], ["P", 0.1144, 0.625, 0.3129], ["P", 0.3856, 0.875, 0.3129], ["P", 0.6144, 0.125, 0.3129], ["P", 0.8856, 0.375, 0.3129], ["P", 0.6144, 0.625, 0.3129], ["P", 0.8856, 0.875, 0.3129], ["Ga", 0.0, 0.0, 0.2682], ["In", 0.25, 0.25, 0.2682], ["Ga", 0.0, 0.5, 0.2682], ["In", 0.25, 0.75, 0.2682], ["Ga", 0.5, 0.0, 0.2682], ["In", 0.75, 0.25, 0.2682], ["Ga", 0.5, 0.5, 0.2682], ["In", 0.75, 0.75, 0.2682], ["P", 0.1144, 0.375, 0.2235], ["P", 0.3856, 0.125, 0.2235], ["P", 0.1144, 0.875, 0.2235], ["P", 0.3856, 0.625, 0.2235], ["P", 0.6144, 0.375, 0.2235], ["P", 0.8856, 0.125, 0.2235], ["P", 0.6144, 0.875, 0.2235], ["P", 0.8856, 0.625, 0.2235], ["Ga", 0.0, 0.25, 0.1788], ["In", 0.25, 0.0, 0.1788], ["Ga", 0.0, 0.75, 0.1788], ["In", 0.25, 0.5, 0.1788], ["Ga", 0.5, 0.25, 0.1788], ["In", 0.75, 0.0, 0.1788], ["Ga", 0.5, 0.75, 0.1788], ["In", 0.75, 0.5, 0.1788], ["P", 0.1144, 0.125, 0.1341], ["P", 0.3856, 0.375, 0.1341], ["P", 0.1144, 0.625, 0.1341], ["P", 0.3856, 0.875, 0.1341], ["P", 0.6144, 0.125, 0.1341], ["P", 0.8856, 0.375, 0.1341], ["P", 0.6144, 0.625, 0.1341], ["P", 0.8856, 0.875, 0.1341], ["Ga", 0.002, 0.9995, 0.0912], ["In", 0.2511, 0.2473, 0.0887], ["Ga", 0.0055, 0.4939, 0.0901], ["In", 0.2588, 0.7437, 0.0877], ["Ga", 0.5087, 0.9927, 0.0878], ["In", 0.7564, 0.2418, 0.0874], ["Ga", 0.5002, 0.5007, 0.0918], ["In", 0.7541, 0.7455, 0.0872], ["P", 0.1258, 0.3818, 0.0433], ["P", 0.3782, 0.1066, 0.0449], ["P", 0.1115, 0.8712, 0.0486], ["P", 0.3999, 0.6175, 0.0436], ["P", 0.6082, 0.3728, 0.0481], ["P", 0.8975, 0.1163, 0.0414], ["P", 0.6353, 0.8814, 0.0397], ["P", 0.8842, 0.6023, 0.0451], ["Ga", 0.0264, 0.2392, 0.0014], ["In", 0.2261, 0.9977, 0.9976], ["Ga", 0.0168, 0.7227, 0.007], ["In", 0.2633, 0.5015, 0.994], ["Ga", 0.4693, 0.2628, 0.0102], ["In", 0.8201, 0.9593, 0.9898], ["Ga", 0.5263, 0.7403, 0.001], ["In", 0.734, 0.4817, 0.9967], ["O", 0.3008, 0.0018, 0.7282], ["Ti", 0.3346, 0.5677, 0.7854], ["Ti", 0.4371, 0.2737, 0.9197], ["O", 0.1673, 0.8869, 0.9462], ["Ti", 0.1818, 0.2849, 0.5566], ["Ti", 0.2702, 0.7479, 0.9418], ["Ti", 0.5027, 0.3251, 0.7548], ["O", 0.7841, 0.3637, 0.5731], ["N", 0.4524, 0.8395, 0.6822], ["O", 0.6943, 0.5525, 0.809], ["N", 0.5633, 0.3287, 0.8111], ["N", 0.0013, 0.3008, 0.9472], ["Ti", 0.9875, 0.9511, 0.64], ["O", 0.647, 0.2498, 0.7324], ["O", 0.3533, 0.8295, 0.6001], ["O", 0.5829, 0.6537, 0.4702], ["Ti", 0.1185, 0.7903, 0.5706], ["O", 0.0707, 0.9042, 0.7413], ["Ti", 0.6817, 0.1798, 0.9333], ["O", 0.7605, 0.7439, 0.5129], ["O", 0.2755, 0.7392, 0.7897], ["Ti", 0.3695, 0.1507, 0.7015], ["Ti", 0.3834, 0.4171, 0.617], ["Ti", 0.8629, 0.1478, 0.7758], ["O", 0.843, 0.8225, 0.7998], ["O", 0.9502, 0.9134, 0.8716], ["Ti", 0.3606, 0.6686, 0.6933], ["Ti", 0.088, 0.4323, 0.6356], ["Ti", 0.5669, 0.4606, 0.8444], ["O", 0.3099, 0.5834, 0.9346], ["O", 0.2854, 0.5511, 0.7231], ["N", 0.2469, 0.4254, 0.6535], ["O", 0.5734, 0.8984, 0.5156], ["O", 0.7118, 0.0336, 0.9459], ["O", 0.7657, 0.188, 0.5097], ["O", 0.8527, 0.8769, 0.4576], ["Ti", 0.6166, 0.0726, 0.7485], ["O", 0.4276, 0.0695, 0.5482], ["O", 0.3569, 0.5479, 0.4839], ["O", 0.9384, 0.4142, 0.8691], ["O", 0.9046, 0.7445, 0.7147], ["O", 0.0292, 0.1435, 0.7524], ["Ti", 0.1529, 0.2296, 0.9213], ["Ti", 0.4069, 0.8667, 0.736], ["O", 0.749, 0.3156, 0.9585], ["O", 0.3541, 0.4002, 0.7684], ["O", 0.9787, 0.7836, 0.5459], ["O", 0.3161, 0.181, 0.9115], ["O", 0.9192, 0.5986, 0.8208], ["Ti", 0.9244, 0.7445, 0.8422], ["O", 0.017, 0.229, 0.54], ["N", 0.3282, 0.2862, 0.5872], ["Ti", 0.6314, 0.0626, 0.5282], ["Ti", 0.1324, 0.0398, 0.727], ["Ti", 0.8067, 0.8378, 0.7467], ["O", 0.4822, 0.5766, 0.8093], ["O", 0.4599, 0.1583, 0.7514], ["O", 0.1086, 0.5504, 0.4867], ["O", 0.0581, 0.0618, 0.6755], ["O", 0.8382, 0.4986, 0.7313], ["Ti", 0.3816, 0.6687, 0.5867], ["Ti", 0.8674, 0.2998, 0.5285], ["O", 0.8022, 0.7183, 0.8857], ["Ti", 0.2979, 0.0066, 0.5189], ["O", 0.9579, 0.0174, 0.9384], ["Ti", 0.3001, 0.4871, 0.8877], ["O", 0.8142, 0.199, 0.8898], ["O", 0.079, 0.1473, 0.8802], ["O", 0.2245, 0.6699, 0.5556], ["O", 0.7126, 0.4084, 0.8679], ["Ti", 0.4463, 0.1793, 0.5933], ["O", 0.1206, 0.4264, 0.5771], ["O", 0.1567, 0.1555, 0.9767], ["O", 0.2375, 0.3492, 0.5073], ["O", 0.1986, 0.3793, 0.9059], ["O", 0.581, 0.2041, 0.8862], ["O", 0.2017, 0.1079, 0.4898], ["O", 0.4026, 0.6054, 0.6399], ["Ti", 0.9374, 0.0776, 0.882], ["O", 0.9832, 0.0006, 0.4984], ["O", 0.2174, 0.2045, 0.7088], ["O", 0.7273, 0.3865, 0.6584], ["O", 0.6083, 0.0449, 0.6905], ["N", 0.8785, 0.3887, 0.4803], ["O", 0.8705, 0.2597, 0.7172], ["O", 0.0833, 0.8285, 0.6257], ["Ti", 0.0135, 0.8643, 0.9233], ["O", 0.4108, 0.3084, 0.6966], ["Ti", 0.607, 0.6076, 0.765], ["O", 0.9735, 0.0165, 0.5888], ["O", 0.6523, 0.6598, 0.9708], ["O", 0.7573, 0.1567, 0.6305], ["Ti", 0.4459, 0.9233, 0.6333], ["O", 0.0875, 0.3879, 0.7145], ["O", 0.1743, 0.9154, 0.5409], ["O", 0.768, 0.9771, 0.543], ["N", 0.9063, 0.7927, 0.9655], ["O", 0.4526, 0.6855, 0.7422], ["O", 0.7873, 0.0123, 0.7444], ["O", 0.0608, 0.7263, 0.8881], ["Ti", 0.237, 0.5218, 0.5186], ["O", 0.8434, 0.5247, 0.943], ["Ti", 0.705, 0.0152, 0.6468], ["O", 0.5936, 0.9498, 0.6114], ["O", 0.5374, 0.2005, 0.9621], ["Ti", 0.1361, 0.7598, 0.7571], ["O", 0.8215, 0.3063, 0.8018], ["O", 0.1939, 0.1206, 0.5698], ["O", 0.9133, 0.0876, 0.8216], ["O", 0.0783, 0.6174, 0.7468], ["Ti", 0.7958, 0.6786, 0.9389], ["N", 0.4481, 0.4162, 0.8851], ["O", 0.2935, 0.7745, 0.8844], ["O", 0.3968, 0.7986, 0.9699], ["Ti", 0.8774, 0.3599, 0.919], ["O", 0.2504, 0.7738, 0.7098], ["O", 0.5304, 0.9408, 0.7619], ["O", 0.3997, 0.0882, 0.644], ["O", 0.8361, 0.9233, 0.6564], ["O", 0.362, 0.5066, 0.5687], ["O", 0.0198, 0.2886, 0.6432], ["O", 0.5886, 0.0959, 0.4744], ["Ti", 0.7426, 0.3737, 0.7131], ["Ti", 0.8656, 0.8766, 0.5179], ["Ti", 0.2562, 0.3878, 0.7108], ["Ti", 0.6845, 0.2418, 0.8396], ["Ti", 0.0206, 0.2477, 0.6993], ["O", 0.072, 0.7803, 0.8117], ["O", 0.1541, 0.6666, 0.9822], ["O", 0.5253, 0.6835, 0.5644], ["Ti", 0.1913, 0.7133, 0.847], ["O", 0.5948, 0.4686, 0.7342], ["O", 0.5242, 0.3255, 0.6203], ["N", 0.3635, 0.9162, 0.4754], ["O", 0.3781, 0.3538, 0.9732], ["N", 0.245, 0.5565, 0.8361], ["O", 0.0031, 0.5559, 0.657], ["O", 0.6034, 0.1838, 0.5691], ["Ti", 0.6911, 0.2941, 0.6113], ["Ti", 0.0594, 0.0696, 0.5446], ["Ti", 0.8385, 0.4579, 0.8283], ["O", 0.6872, 0.1218, 0.8016], ["Ti", 0.6008, 0.7476, 0.5195], ["Ti", 0.9547, 0.5921, 0.7109], ["O", 0.682, 0.7372, 0.7443]]}, "structure_after_r2scan": {"lattice_angstrom": [[11.355, 0.0, 0.0], [0.0, 11.355, 0.0], [0.0, 0.0, 31.751]], "sites_fractional": [["Ga", 0.9732, 0.9856, 0.4456], ["In", 0.2529, 0.2478, 0.448], ["Ga", 0.9864, 0.4778, 0.455], ["In", 0.2762, 0.7695, 0.4493], ["Ga", 0.4946, 0.9818, 0.4534], ["In", 0.7472, 0.2665, 0.4494], ["Ga", 0.469, 0.558, 0.4472], ["In", 0.7477, 0.7372, 0.4402], ["P", 0.1084, 0.367, 0.4055], ["P", 0.3898, 0.1244, 0.4042], ["P", 0.1099, 0.8696, 0.4067], ["P", 0.3712, 0.6456, 0.3926], ["P", 0.5919, 0.3862, 0.4105], ["P", 0.8791, 0.1329, 0.4041], ["P", 0.6084, 0.8721, 0.4018], ["P", 0.8924, 0.611, 0.4043], ["Ga", 0.9985, 0.2478, 0.3577], ["In", 0.2481, 0.9999, 0.3603], ["Ga", 0.9988, 0.7467, 0.359], ["In", 0.2408, 0.4921, 0.358], ["Ga", 0.4971, 0.2516, 0.3595], ["In", 0.748, 0.0004, 0.3589], ["Ga", 0.5046, 0.7559, 0.3539], ["In", 0.7428, 0.4941, 0.3606], ["P", 0.1144, 0.125, 0.3129], ["P", 0.3856, 0.375, 0.3129], ["P", 0.1144, 0.625, 0.3129], ["P", 0.3856, 0.875, 0.3129], ["P", 0.6144, 0.125, 0.3129], ["P", 0.8856, 0.375, 0.3129], ["P", 0.6144, 0.625, 0.3129], ["P", 0.8856, 0.875, 0.3129], ["Ga", 0.0, 0.0, 0.2682], ["In", 0.25, 0.25, 0.2682], ["Ga", 0.0, 0.5, 0.2682], ["In", 0.25, 0.75, 0.2682], ["Ga", 0.5, 0.0, 0.2682], ["In", 0.75, 0.25, 0.2682], ["Ga", 0.5, 0.5, 0.2682], ["In", 0.75, 0.75, 0.2682], ["P", 0.1144, 0.375, 0.2235], ["P", 0.3856, 0.125, 0.2235], ["P", 0.1144, 0.875, 0.2235], ["P", 0.3856, 0.625, 0.2235], ["P", 0.6144, 0.375, 0.2235], ["P", 0.8856, 0.125, 0.2235], ["P", 0.6144, 0.875, 0.2235], ["P", 0.8856, 0.625, 0.2235], ["Ga", 0.0, 0.25, 0.1788], ["In", 0.25, 0.0, 0.1788], ["Ga", 0.0, 0.75, 0.1788], ["In", 0.25, 0.5, 0.1788], ["Ga", 0.5, 0.25, 0.1788], ["In", 0.75, 0.0, 0.1788], ["Ga", 0.5, 0.75, 0.1788], ["In", 0.75, 0.5, 0.1788], ["P", 0.1144, 0.125, 0.1341], ["P", 0.3856, 0.375, 0.1341], ["P", 0.1144, 0.625, 0.1341], ["P", 0.3856, 0.875, 0.1341], ["P", 0.6144, 0.125, 0.1341], ["P", 0.8856, 0.375, 0.1341], ["P", 0.6144, 0.625, 0.1341], ["P", 0.8856, 0.875, 0.1341], ["Ga", 0.0013, 0.0011, 0.0904], ["In", 0.2497, 0.2484, 0.0882], ["Ga", 0.0039, 0.4955, 0.0896], ["In", 0.2577, 0.7455, 0.0873], ["Ga", 0.5065, 0.9957, 0.0874], ["In", 0.7555, 0.2432, 0.0868], ["Ga", 0.4997, 0.5021, 0.0912], ["In", 0.7523, 0.747, 0.0872], ["P", 0.1256, 0.3854, 0.0424], ["P", 0.3775, 0.1099, 0.0432], ["P", 0.1125, 0.8753, 0.0473], ["P", 0.3999, 0.6208, 0.0426], ["P", 0.6103, 0.3782, 0.0471], ["P", 0.8986, 0.1204, 0.0399], ["P", 0.6329, 0.883, 0.0393], ["P", 0.885, 0.6076, 0.0441], ["Ga", 0.0283, 0.245, 0.9989], ["In", 0.2239, 0.003, 0.9951], ["Ga", 0.0161, 0.73, 0.0051], ["In", 0.2594, 0.5105, 0.9927], ["Ga", 0.4668, 0.2712, 0.0103], ["In", 0.8145, 0.9604, 0.9907], ["Ga", 0.5248, 0.7438, 0.999], ["In", 0.7367, 0.4916, 0.9956], ["O", 0.3012, 0.9952, 0.7345], ["Ti", 0.3322, 0.5663, 0.7782], ["Ti", 0.4361, 0.2868, 0.9201], ["O", 0.1628, 0.8925, 0.9435], ["Ti", 0.1985, 0.27, 0.549], ["Ti", 0.2682, 0.7548, 0.9388], ["Ti", 0.5104, 0.324, 0.7569], ["O", 0.7868, 0.3384, 0.5769], ["N", 0.4456, 0.8366, 0.6916], ["O", 0.6939, 0.5642, 0.8077], ["N", 0.5621, 0.3362, 0.8132], ["N", 0.0051, 0.3107, 0.9447], ["Ti", 0.99, 0.9466, 0.6514], ["O", 0.653, 0.2538, 0.7369], ["O", 0.3651, 0.8217, 0.6097], ["O", 0.5819, 0.6536, 0.4709], ["Ti", 0.1166, 0.7912, 0.5775], ["O", 0.0602, 0.9068, 0.7287], ["Ti", 0.6836, 0.191, 0.934], ["O", 0.7655, 0.7364, 0.5126], ["O", 0.2792, 0.767, 0.7846], ["Ti", 0.3878, 0.14, 0.7054], ["Ti", 0.3907, 0.4106, 0.6101], ["Ti", 0.8439, 0.1579, 0.773], ["O", 0.8519, 0.835, 0.7905], ["O", 0.9522, 0.927, 0.8658], ["Ti", 0.365, 0.6786, 0.688], ["Ti", 0.1039, 0.4203, 0.6302], ["Ti", 0.5647, 0.4725, 0.8436], ["O", 0.3012, 0.589, 0.932], ["O", 0.307, 0.5399, 0.7136], ["N", 0.261, 0.3983, 0.6487], ["O", 0.5829, 0.9005, 0.5058], ["O", 0.7123, 0.0452, 0.9474], ["O", 0.7697, 0.1751, 0.5095], ["O", 0.8562, 0.8791, 0.4605], ["Ti", 0.5961, 0.0601, 0.7594], ["O", 0.4285, 0.045, 0.5542], ["O", 0.3362, 0.5984, 0.4842], ["O", 0.9393, 0.4192, 0.8655], ["O", 0.9591, 0.7108, 0.7229], ["O", 0.0329, 0.1439, 0.752], ["Ti", 0.1553, 0.2368, 0.918], ["Ti", 0.3911, 0.8573, 0.7476], ["O", 0.7545, 0.3273, 0.9574], ["O", 0.3544, 0.4036, 0.7681], ["O", 0.9796, 0.7815, 0.5514], ["O", 0.3183, 0.1889, 0.912], ["O", 0.917, 0.6098, 0.8191], ["Ti", 0.9294, 0.7602, 0.8365], ["O", 0.016, 0.2223, 0.5408], ["N", 0.347, 0.2782, 0.5766], ["Ti", 0.6453, 0.0631, 0.5276], ["Ti", 0.1363, 0.0441, 0.7282], ["Ti", 0.8346, 0.8168, 0.7358], ["O", 0.4808, 0.5767, 0.8066], ["O", 0.4579, 0.1617, 0.7613], ["O", 0.0949, 0.5521, 0.4905], ["O", 0.0653, 0.0768, 0.6752], ["O", 0.8668, 0.4824, 0.7328], ["Ti", 0.3847, 0.6698, 0.5867], ["Ti", 0.8692, 0.2895, 0.5297], ["O", 0.813, 0.7362, 0.8839], ["Ti", 0.2964, 0.005, 0.5233], ["O", 0.957, 0.0253, 0.9334], ["Ti", 0.2965, 0.4985, 0.8836], ["O", 0.8139, 0.2089, 0.8884], ["O", 0.0848, 0.1538, 0.8764], ["O", 0.2193, 0.6704, 0.5626], ["O", 0.7147, 0.4207, 0.8666], ["Ti", 0.4512, 0.1643, 0.5937], ["O", 0.138, 0.4162, 0.5711], ["O", 0.1554, 0.1609, 0.9739], ["O", 0.2511, 0.3666, 0.5016], ["O", 0.1977, 0.385, 0.8996], ["O", 0.5815, 0.2176, 0.887], ["O", 0.2238, 0.1395, 0.5008], ["O", 0.4079, 0.5959, 0.6374], ["Ti", 0.9403, 0.0885, 0.8774], ["O", 0.9902, 0.9964, 0.505], ["O", 0.2316, 0.1978, 0.7099], ["O", 0.7315, 0.3831, 0.6607], ["O", 0.5566, 0.0562, 0.7009], ["N", 0.8756, 0.3823, 0.4823], ["O", 0.8731, 0.2519, 0.7172], ["O", 0.0829, 0.8279, 0.6328], ["Ti", 0.0101, 0.8741, 0.9194], ["O", 0.4262, 0.2969, 0.6999], ["Ti", 0.6076, 0.6122, 0.7624], ["O", 0.9631, 0.0122, 0.5999], ["O", 0.6536, 0.6685, 0.9683], ["O", 0.7435, 0.144, 0.6456], ["Ti", 0.458, 0.9188, 0.6433], ["O", 0.0992, 0.3836, 0.7157], ["O", 0.1731, 0.9203, 0.5491], ["O", 0.7686, 0.9649, 0.5461], ["N", 0.9068, 0.801, 0.9637], ["O", 0.4495, 0.6773, 0.7425], ["O", 0.7557, 0.0221, 0.7378], ["O", 0.0655, 0.7435, 0.8815], ["Ti", 0.2258, 0.5247, 0.5202], ["O", 0.8473, 0.5358, 0.9406], ["Ti", 0.704, 0.0154, 0.6737], ["O", 0.618, 0.9321, 0.6345], ["O", 0.5391, 0.2147, 0.9622], ["Ti", 0.1181, 0.755, 0.7483], ["O", 0.8141, 0.3142, 0.7996], ["O", 0.1839, 0.1244, 0.5783], ["O", 0.9093, 0.1016, 0.8174], ["O", 0.1232, 0.5914, 0.7533], ["Ti", 0.7975, 0.6883, 0.9361], ["N", 0.4475, 0.4294, 0.8848], ["O", 0.2976, 0.7846, 0.8824], ["O", 0.3946, 0.8015, 0.9681], ["Ti", 0.8809, 0.3708, 0.9169], ["O", 0.2342, 0.7561, 0.7048], ["O", 0.517, 0.9264, 0.7738], ["O", 0.4, 0.0825, 0.6446], ["O", 0.8466, 0.9087, 0.6769], ["O", 0.37, 0.5099, 0.5644], ["O", 0.0179, 0.2915, 0.6428], ["O", 0.5795, 0.1071, 0.4772], ["Ti", 0.7493, 0.3755, 0.7157], ["Ti", 0.8696, 0.8695, 0.5203], ["Ti", 0.2722, 0.3779, 0.7079], ["Ti", 0.6853, 0.2523, 0.8417], ["Ti", 0.0247, 0.2436, 0.6986], ["O", 0.0734, 0.7881, 0.8047], ["O", 0.1515, 0.6726, 0.9797], ["O", 0.5275, 0.6976, 0.5635], ["Ti", 0.2016, 0.7323, 0.8407], ["O", 0.6066, 0.4715, 0.7346], ["O", 0.5282, 0.319, 0.6203], ["N", 0.3514, 0.9181, 0.4786], ["O", 0.376, 0.3629, 0.9727], ["N", 0.2497, 0.5754, 0.8321], ["O", 0.0372, 0.5447, 0.658], ["O", 0.6117, 0.1615, 0.5737], ["Ti", 0.693, 0.2801, 0.6174], ["Ti", 0.0504, 0.0652, 0.556], ["Ti", 0.8381, 0.4676, 0.8258], ["O", 0.6849, 0.1241, 0.8057], ["Ti", 0.6061, 0.749, 0.518], ["Ti", 0.0057, 0.5459, 0.7154], ["O", 0.705, 0.7254, 0.7355]]}, "definitions": "The barrier for holes is the channel's valence edge less the insulator's, and that for electrons is the insulator's conduction edge less the channel's. By our own rule, the glass's valence edge passes over one filled level for every 20 anions, which in oxides usually puts it 0.2 to 0.7 eV under the highest, and with nitrogen can put it further. Its conduction edge passes over up to as many empty levels that are spread over fewer than ten atoms.", "run_times": ["r²SCAN and HSE06 on the channel's crystal in our DFT code (8 atoms): 85 s on 16 vCPUs (Intel Xeon).", "melt, quench and vibrations of the glass with PET-MAD, 6 runs (105 atoms): 2,280 to 2,873 s each on 4 vCPUs (AMD EPYC).", "r²SCAN relaxation of the glass in our DFT code, 6 runs (105 atoms): 161 to 489 s each on 16 vCPUs (AMD EPYC).", "levels of the glass in our DFT code, once with HSE06 and twice with dielectric-dependent PBE0, 6 runs (105 atoms): 326 to 529 s each on 16 vCPUs (AMD EPYC, Intel Xeon).", "melt and quench of the insulator on the channel with PET-MAD, 10 runs (233 atoms): 961 to 1,650 s each on 16 vCPUs (AMD EPYC).", "r²SCAN relaxation of the stack in our DFT code, 10 runs (233 atoms): 138 to 471 s each on 16 vCPUs (AMD EPYC, Intel Xeon)."]}